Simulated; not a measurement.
{"formula": "RhPSe", "space_group": "P2_13", "property": "refractive index and optical absorption", "method": {"name": "r²SCAN by independent particles, moved to HSE06's gap, without excitons, local fields, phonons or spin–orbit coupling", "program": "dft", "known_error": "In our tests on 54 crystals with direct gaps over 1.2 eV, it missed the refractive index measured below the gap by 3% on average, while Abbe numbers were about a quarter too high, and absorption near the edge was often only half the measured."}, "notes": ["The onsets share the error of HSE06's gap. In our tests on 13 compounds of Ru, Rh or Os without moments, to which it gave under 2.3 eV, HSE06's gap was always wider than the measured one, by 0.35 eV on average.", "Coordinates of k are in the reciprocal axes of the conventional cell.", "The remaining notes are on the crystal's structure and ground state.", "A real form can lie above another if it is made at high pressure or temperature. DFT can also misrank two forms, as r²SCAN puts rutile above anatase, and hcp Co above bcc.", "The gap in r²SCAN is typically 20 to 30% too narrow, by our tests."], "caution": "Some of these results are doubtful; see the notes after them.", "values": {"refractive_index_at_long_wavelengths": 3.97, "electronic_permittivity": 15.7, "refractive_index_at_589_nm": 5.18, "abbe_number": null, "onset_of_direct_absorption_at_1_per_μm_eV": 2.11, "onset_above_band_gap_eV": 0.26, "onset_of_direct_absorption_at_10_per_μm_eV": 2.34, "direct_absorption_at_589_nm_per_μm": 0, "efficiency_of_an_ideal_solar_cell_0.5_μm_thick_by_direct_absorption_percent": 17.2}, "structure": {"cell": {"a": 5.827}, "sites": [["Rh", "4a", 0.0138, 0.0138, 0.0138], ["P", "4a", 0.6136, 0.6136, 0.6136], ["Se", "4a", 0.3849, 0.3849, 0.3849]], "relaxed_in": "r²SCAN", "starting_structure": "a calculated one from the Materials Project"}, "ground_state": {"method": "r²SCAN", "program": "dft", "energy_above_hull_meV_per_atom": 20, "magnetic_order": "none"}, "notes_on_the_results": {"notes": ["Every transition is moved up by 0.45 eV, which makes the least direct gap 2.11 eV, as in HSE06. The band gap in HSE06 is 1.85 eV, and without phonons nothing is absorbed between the two.", "The transition across r²SCAN's least direct gap, at a point near k = (0.39, 0.01, 0.32), is weak: its Kane energy 2|p|²/m is 0.48 eV, as a mean over polarisations. The first transition at that point whose mean Kane energy is 1 eV or more lies 0.45 eV higher.", "Up to 9 eV, the mean ε₂, smoothed, has a peak of 26 at 3.0 eV.", "The index rises by 1.6106 from 656 to 486 nm, for an Abbe number of 2.6, which doesn't count, since the crystal absorbs at or near those wavelengths.", "Sunlight (AM1.5G) offers 18.3 mA/cm² above the band gap of 1.85 eV, of which a film 500 nm thick on a mirror, with no reflection at its front, absorbs 12.2. With only the radiative loss of a perfect absorber with that gap, a film's efficiency would be 17.2%.", "The remaining notes are on the crystal's structure and ground state.", "The crystal lies 20 meV per atom above another structure of this formula, one from Alexandria in space group Pca2_1."]}, "run_times": {"this_property": ["HSE06 single point with band energies (12 atoms, 5×5×5 k-mesh, bands at 3 k-points): 90 s on 16 vCPUs (Intel Xeon).", "r²SCAN single point with independent-particle optics, 2 runs (12 atoms, 5×5×5 k-mesh): 12 s (1 k-point for the optics, 39 empty bands) and 2.0 min (61 empty bands) on 4 vCPUs (AMD EPYC).", "Together these used 33 vCPU-minutes."]}}